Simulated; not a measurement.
{"formula": "Tl2ScPaSe4", "space_group": "P2/m", "property": "orbital make-up of the electronic states", "method": {"name": "r²SCAN+rVV10, with Löwdin's projections of the states", "program": "our DFT code", "known_error": "In our tests on 61 crystals, our DFT code and VASP agreed within 0.05 eV on a centre and 1 point on a share nine times in ten, but another choice of orbitals often changes a share by 10 to 60% of itself, and typically moves a centre by 0.1 eV, or by 0.3 for an early metal's d and 0.7 for a metal's p."}, "notes": ["Our DFT code projects the states on free atoms' orbitals, made orthogonal by Löwdin's method, and our own script averages over energy, so counts and shares are approximate.", "A shell's centre is the mean energy of the middle 80% of its filled states, over all its element's atoms, and its marks are the means around their 10% and 90% points. Its count includes its share of the bonds, so a formally empty shell has one too.", "In reality the 5f states of Pa are much changed by spin–orbit coupling and by correlation, which are left out, so their figures are only a rough guide.", "Densities of states are of both spins, and are converged to about 5%, except beside narrow peaks and in dips. Those at the Fermi level are averaged over about 0.1 eV, so beside a steep edge they take in its tail.", "The rest of the states lies in shells that aren't named, such as most elements' outer s, or in no orbital, as between the atoms. Most metals' empty p shells aren't projected on, so their neighbours' counts and shares take in part of that weight.", "The d shells of Sc and Pa are wide enough to take in part of the neighbours' states, so their weight in the filled states and at the Fermi level can be too high.", "These states are calculated without spin–orbit coupling, which would split Se 4p and Tl 6p.", "The remaining notes are on the crystal's structure and ground state.", "Few compounds of Pa have been made, so a missing competing phase is likelier than usual.", "A partly filled 5f shell has several states in r²SCAN, and a calculation can end in one that is up to 0.1 eV per atom above the lowest, with another gap and another ranking of the magnetic orders.", "r²SCAN puts the filled 5f levels of protactinium too high and the empty ones too low, which can close a gap, and then makes its magnetic order unreliable.", "r²SCAN+rVV10 can give a metal moments that are too large, or that the real one lacks, and can choose the wrong order."], "caution": "The crystal's structure or ground state is in some doubt; see the notes after the results.", "structure": {"cell": {"a": 7.018, "b": 3.958, "c": 8.184, "beta": 105.33}, "sites": [["Tl", "1a", 0, 0, 0], ["Tl", "1e", 0.5, 0.5, 0], ["Sc", "1f", 0, 0.5, 0.5], ["Pa", "1g", 0.5, 0, 0.5], ["Se", "2m", 0.2192, 0, 0.6967], ["Se", "2n", 0.2503, 0.5, 0.29]], "relaxed_in": "r²SCAN+rVV10", "starting_structure": "a calculated one from the Alexandria database"}, "values": {"filled_shells": {"Tl 6s": {"electrons_per_atom": 1.9, "centre_eV": -6.09, "lower_mark_eV": -7.7, "upper_mark_eV": -2.8}, "Tl 6p": {"electrons_per_atom": 1.0, "centre_eV": null, "lower_mark_eV": null, "upper_mark_eV": -2.2}, "Sc 3d": {"electrons_per_atom": 1.7, "centre_eV": null, "lower_mark_eV": null, "upper_mark_eV": -0.4}, "Pa 6d": {"electrons_per_atom": 2.6, "centre_eV": null, "lower_mark_eV": null, "upper_mark_eV": -1.3}, "Pa 5f": {"electrons_per_atom": 1.8, "centre_eV": -1.18, "lower_mark_eV": -3.7, "upper_mark_eV": -0.1}, "Se 4p": {"electrons_per_atom": 4.5, "centre_eV": -3.83, "lower_mark_eV": -5.6, "upper_mark_eV": -2.6}}, "states_at_the_fermi_level_per_eV_per_atom": 0.42, "mean_states_per_eV_per_atom_in_ranges_from_the_fermi_level": {"−1.5 to 0 eV": 0.17, "−0.3 to 0 eV": 0.48, "0 to 0.3 eV": 0.4, "0 to 1.5 eV": 1.29}, "shares_at_the_fermi_level_percent": {"Pa 5f": 43, "Sc 3d": 25, "Pa 6d": 11, "Tl 6p": 11, "Se 4p": 7, "the rest": 4}, "states_at_the_fermi_level_per_eV_per_atom_of_its_element": {"Tl 6s": 0.007, "Tl 6p": 0.18, "Sc 3d": 0.83, "Pa 6d": 0.36, "Pa 5f": 1.44, "Se 4p": 0.056}}, "ground_state": {"method": "r²SCAN+rVV10", "program": "our DFT code", "energy_above_hull_meV_per_atom": 68, "magnetic_order": "ferromagnetic", "kind_of_order_is_decided_in_this_method": false}, "notes_on_the_results": {"notes": ["Part of Tl 6p lies far down, among the s bands, which pull its lower mark down to −13.9 eV, and can pull its centre too, which comes out at −5.88 eV, so neither is given as a value.", "Part of Sc 3d lies far down, among the s bands, which pull its lower mark down to −8.7 eV, and can pull its centre too, which comes out at −3.42 eV, so neither is given as a value.", "Part of Pa 6d lies far down, among the s bands, which pull its lower mark down to −13.6 eV, and can pull its centre too, which comes out at −4.97 eV, so neither is given as a value.", "Energies are from the Fermi level, and states are counted down to −12 eV, or −17 for Tl 6s, Tl 6p, Sc 3d, Pa 6d and Se 4p. A shell may have gaps between its marks, so its centre is a mean and needn't be a level. Weight in a distant band can pull a mark far out, and the centre too.", "Within 1.5 eV of the Fermi level the density of states, per eV and atom and averaged over about 0.1 eV, is highest (2.11) at the upper end of that range. Unaveraged, it is under 0.002, as in a gap or a very light band, from about −1.52 to −0.62 eV.", "The remaining notes are on the crystal's structure and ground state.", "The ground state's moments on protactinium are the spins alone, without the orbital moments that spin–orbit coupling brings. The real moments on protactinium, and their order, may be quite different, or they may vanish.", "The magnetic order is undecided, since the lowest states are too close to rank with confidence.", "Spin–orbit coupling takes the ground state's density of states at the Fermi level from 0.42 to 0.53 per eV per atom."]}, "run_times": {"this_property": ["Our DFT code, r²SCAN+rVV10 single point with density of states (8 atoms, 270 k-points, 1,530-point k-mesh for the density of states, spin-polarised): 44 s on 16 vCPUs (AMD EPYC)."]}}